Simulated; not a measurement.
{"formula": "VW2Se4S2", "space_group": "P3m1", "property": "Bader charges", "method": {"name": "r²SCAN+rVV10, with Bader's analysis of the density", "program": "our DFT code", "known_error": "In our tests on over 100 crystals, our DFT code's and VASP's mean charges of an element differed by 0.01 e in the median, and by about 0.3 e at most, in perchlorates, where our DFT code's match a calculation with all the electrons."}, "notes": ["A Bader charge is not an oxidation state: in a salt it's usually smaller, and in an alloy it also counts how the atoms share the space.", "Our own script averages the atoms' charges, and gives any maximum of the density on a bond between two like atoms of a non-metal or metalloid to those atoms.", "Electrons between the atoms, as in an electride, count as an atom's unless the density has a maximum there.", "The values leave out spin–orbit coupling.", "The remaining notes are on the crystal's structure and ground state.", "r²SCAN+rVV10 can give a metal moments that are too large, or that the real one lacks, and can choose the wrong order."], "caution": "The crystal's structure or ground state is in some doubt; see the notes after the results.", "values": {"mean_charges_e": {"V": 1.54, "W": 1.16, "Se": -0.57, "S": -0.79}, "mean_basin_volumes_Å3": {"V": 9.2, "W": 14.0, "Se": 24.0, "S": 24.5}}, "structure": {"cell": {"a": 3.267, "c": 19.731}, "sites": [["V", "1a", 0, 0, 0], ["W", "1a", 0, 0, 0.3481], ["W", "1b", "1/3", "2/3", 0.6815], ["Se", "1a", 0, 0, 0.5965], ["Se", "1a", 0, 0, 0.7665], ["Se", "1b", "1/3", "2/3", 0.2631], ["Se", "1b", "1/3", "2/3", 0.433], ["S", "1b", "1/3", "2/3", 0.0739], ["S", "1b", "1/3", "2/3", 0.926]], "relaxed_in": "r²SCAN+rVV10", "starting_structure": "a calculated one from the Alexandria database"}, "ground_state": {"method": "r²SCAN+rVV10", "program": "our DFT code", "energy_above_hull_meV_per_atom": 52, "magnetic_order": "ferromagnetic", "kind_of_order_is_decided_in_this_method": false}, "notes_on_the_results": {"notes": ["The remaining notes are on the crystal's structure and ground state.", "The magnetic order is undecided, since the lowest states are too close to rank with confidence.", "The ground state's bands, in r²SCAN+rVV10, touch or overlap only slightly, and that functional can close a real gap.", "Spin–orbit coupling takes the ground state's density of states at the Fermi level from 0.11 to 0.14 per eV per atom."]}, "run_times": {"this_property": ["Our DFT code, r²SCAN+rVV10 single point with Bader charges (9 atoms, 450 k-points, spin-polarised): 63 s on 16 vCPUs (AMD EPYC)."]}}